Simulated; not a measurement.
{"formula": "Sc4Ir2Pd", "space_group": "R-3m", "property": "Bader charges", "method": {"name": "r²SCAN, with Bader's analysis of the density", "program": "our DFT code", "known_error": "In our tests on over 100 crystals, our DFT code's and VASP's mean charges of an element differed by 0.01 e in the median, and by about 0.3 e at most, in perchlorates, where our DFT code's match a calculation with all the electrons."}, "notes": ["A Bader charge is not an oxidation state: in a salt it's usually smaller, and in an alloy it also counts how the atoms share the space.", "Our own script averages the atoms' charges, and gives any maximum of the density on a bond between two like atoms of a non-metal or metalloid to those atoms.", "Electrons between the atoms, as in an electride, count as an atom's unless the density has a maximum there.", "The values leave out spin–orbit coupling."], "structure": {"cell": {"a": 4.545, "c": 22.129}, "sites": [["Sc", "6c", 0, 0, 0.1283], ["Sc", "6c", 0, 0, 0.3796], ["Ir", "6c", 0, 0, 0.2515], ["Pd", "3a", 0, 0, 0]], "relaxed_in": "r²SCAN", "starting_structure": "a calculated one from the Alexandria database"}, "values": {"mean_charges_e": {"Sc": 1.55, "Ir": -2.5, "Pd": -1.2}, "mean_basin_volumes_Å3": {"Sc": 11.2, "Ir": 32.8, "Pd": 21.3}}, "ground_state": {"method": "r²SCAN", "program": "our DFT code", "energy_above_hull_meV_per_atom": 0, "magnetic_order": "none"}, "run_times": {"this_property": ["Our DFT code, r²SCAN single point with Bader charges (7 atoms, 864 k-points): 22 s on 4 vCPUs (AMD EPYC)."]}}